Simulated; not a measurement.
{"formula": "Rb4HfO4", "space_group": "P-1", "property": "spin–orbit splittings at the band edges", "method": {"name": "r²SCAN with spin–orbit coupling", "program": "dft", "known_error": "In our tests on 11 semiconductors with no atom heavier than tellurium, r²SCAN's split-off energies were typically 5% under the measured ones (in Carrier and Wei, arXiv:cond-mat/0403409), while its gaps are usually too narrow, and its spin splittings have had only one test against measurement (Sakano et al., arXiv:1205.3005)."}, "notes": ["The bands, and so the gap, were made self-consistent with spin–orbit coupling, with no atom moved.", "The crystal has an inversion, which with time reversal keeps every level twofold, so no band's spins are split.", "Coordinates of k are in the reciprocal axes of the conventional cell.", "The remaining notes are on the crystal's structure and ground state.", "The gap in r²SCAN is typically 20 to 30% too narrow, by our tests."], "values": {"r²SCAN_gap_without_the_coupling_eV": 3.21, "r²SCAN_gap_with_the_coupling_eV": 3.21, "valence_top_at": "zone-boundary point k = (0.5, 0.5, 0)", "conduction_bottom_at": "Γ", "valence_spin_splitting_meV": 0, "valence_spin_splitting_coefficient_α_eV_Å": 0, "conduction_spin_splitting_meV": 0, "conduction_spin_splitting_coefficient_α_eV_Å": 0}, "structure": {"cell": {"a": 6.821, "b": 6.824, "c": 10.166, "alpha": 71.69, "beta": 79.36, "gamma": 66.41}, "sites": [["Rb", "2i", 0.2159, 0.4642, 0.1207], ["Rb", "2i", 0.2367, 0.262, 0.5298], ["Rb", "2i", 0.2606, 0.9089, 0.3356], ["Rb", "2i", 0.2756, 0.0105, 0.9424], ["Hf", "2i", 0.2766, 0.6551, 0.7462], ["O", "2i", 0.0457, 0.7939, 0.872], ["O", "2i", 0.1374, 0.6611, 0.5918], ["O", "2i", 0.4469, 0.3539, 0.8511], ["O", "2i", 0.4602, 0.8317, 0.6898]], "relaxed_in": "r²SCAN", "starting_structure": "a calculated one from the Open Quantum Materials Database"}, "ground_state": {"method": "r²SCAN", "program": "dft", "energy_above_hull_meV_per_atom": 0, "magnetic_order": "none"}, "notes_on_the_results": {"notes": ["Without the coupling, neither edge is a threefold level that lies clear of the other bands, so no split-off energy is given."]}, "run_times": {"this_property": ["r²SCAN+SOC single point with band energies (18 atoms, 24 k-points, with a search for the band edges over many further k-points): 30 s on 16 vCPUs (Intel Xeon)."]}}